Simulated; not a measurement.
{"series": "surface segregation, as the dopant changes (its sublattice: cation sites; crystal: GaAs; face: (110); cover: none)", "what_changes": "the dopant", "about": "These values are gathered from the members' own records, and the series may have further members that aren't given here. A pair of members is compared in the methods that have both. The methods disagree on it if two put it in opposite orders, each by more than any stated margin, and it's otherwise too close to tell if one is within that margin. Signs are counted likewise. A percentage is null where the mean size is within the margin. Agreement between methods doesn't show that they're right.", "quantities": [{"quantity": "the segregation energy from a deep layer to the lowest site in the outermost layer of the atoms that it replaces, with any cover left in place, in eV", "methods_and_checks": ["Plane-wave PAW DFT on slabs in the DFT code, with no zero-point terms. The structures were relaxed with r²SCAN+rVV10, and any other method is a single point on those. This sort of step missed our check against measurements. Against 6 measured segregation enthalpies on Si(001) and Ge(001), r²SCAN+rVV10 was off by 0.29 eV on average (53% of their mean size), and too low in 4. On the same structures the error was 0.30 eV (53%) in HSE06-D3(BJ), 0.26 eV (47%) in rev-vdW-DF2, 0.28 eV (51%) in RPBE. Of 9 differences over 0.3 eV between those cases, r²SCAN+rVV10 had the right sign in 8, and was off by 0.39 eV (72%) on average. The references are all one laboratory's, from growth that may not have reached equilibrium, and no compound was checked. RPBE has no dispersion term, so can put a state that dispersion binds, as it does a large adsorbed molecule, far too high. The methods' agreement is therefore also counted without it. "], "members": [{"member": "Al", "r²SCAN+rVV10": 0.2, "HSE06-D3(BJ)": 0.22, "rev-vdW-DF2": 0.23, "RPBE": 0.25, "ωB97M-V": 0.22}, {"member": "B", "r²SCAN+rVV10": -0.1, "HSE06-D3(BJ)": -0.08, "rev-vdW-DF2": 0.02, "RPBE": 0.02, "ωB97M-V": -0.05}, {"member": "Be", "note": "The program warned of one of its states in HSE06-D3(BJ).", "r²SCAN+rVV10": 0.15, "HSE06-D3(BJ)": 0.01, "rev-vdW-DF2": 0.43, "RPBE": 0.44}, {"member": "Cd", "note": "The program warned of one of its states in HSE06-D3(BJ).", "r²SCAN+rVV10": -0.43, "HSE06-D3(BJ)": -0.59, "rev-vdW-DF2": -0.27, "RPBE": -0.32}, {"member": "Ge", "note": "On a finer k-mesh, r²SCAN+rVV10 gives -0.83 eV.", "r²SCAN+rVV10": -0.89, "HSE06-D3(BJ)": -0.98, "rev-vdW-DF2": -0.64, "RPBE": -0.66}, {"member": "In", "r²SCAN+rVV10": -0.22, "HSE06-D3(BJ)": -0.2, "rev-vdW-DF2": -0.22, "RPBE": -0.24, "ωB97M-V": -0.16}, {"member": "Mg", "note": "The program warned of one of its states in HSE06-D3(BJ).", "r²SCAN+rVV10": -0.17, "HSE06-D3(BJ)": -0.18, "rev-vdW-DF2": -0.09, "RPBE": -0.06}, {"member": "Si", "note": "Its own record lists a doubt. On a finer k-mesh, r²SCAN+rVV10 gives -0.72 eV. The program warned of one of its states in HSE06-D3(BJ).", "r²SCAN+rVV10": -0.81, "HSE06-D3(BJ)": -0.88, "rev-vdW-DF2": -0.59, "RPBE": -0.63}, {"member": "Sn", "note": "On a finer k-mesh, r²SCAN+rVV10 gives -1.08 eV. The program warned of one of its states in HSE06-D3(BJ).", "r²SCAN+rVV10": -1.17, "HSE06-D3(BJ)": -1.22, "rev-vdW-DF2": -0.99, "RPBE": -1.03}, {"member": "Zn", "note": "The program warned of one of its states in HSE06-D3(BJ).", "r²SCAN+rVV10": -0.11, "HSE06-D3(BJ)": -0.3, "rev-vdW-DF2": 0.06, "RPBE": 0.04}], "agreement": {"margin": 0.03, "all methods but RPBE": {"on_each_member's_sign": {"agree": 7, "disagree": 1, "too_close_to_tell": 2}, "on_each_pair's_order": {"agree": 40, "disagree": 4, "too_close_to_tell": 1}}, "all methods": {"on_each_member's_sign": {"agree": 7, "disagree": 1, "too_close_to_tell": 2}, "on_each_pair's_order": {"agree": 39, "disagree": 4, "too_close_to_tell": 2}}, "HSE06-D3(BJ) against r²SCAN+rVV10": {"on_each_member's_sign": {"agree": 9, "disagree": 0, "too_close_to_tell": 1}, "on_each_pair's_order": {"agree": 41, "disagree": 2, "too_close_to_tell": 2}, "mean_difference": -0.065, "mean_absolute_difference_as_percent_of_the_mean_size": 18.1, "mean_absolute_difference_in_changes_between_members_as_percent_of_their_mean_size": 17.4}, "rev-vdW-DF2 against r²SCAN+rVV10": {"on_each_member's_sign": {"agree": 8, "disagree": 1, "too_close_to_tell": 1}, "on_each_pair's_order": {"agree": 43, "disagree": 1, "too_close_to_tell": 1}, "mean_difference": 0.149, "mean_absolute_difference_as_percent_of_the_mean_size": 35.1, "mean_absolute_difference_in_changes_between_members_as_percent_of_their_mean_size": 20.5}, "ωB97M-V against r²SCAN+rVV10": {"on_each_member's_sign": {"agree": 3, "disagree": 0}, "on_each_pair's_order": {"agree": 3, "disagree": 0}, "mean_difference": 0.0433, "mean_absolute_difference_as_percent_of_the_mean_size": 25.0, "mean_absolute_difference_in_changes_between_members_as_percent_of_their_mean_size": 9.5}, "RPBE against r²SCAN+rVV10": {"on_each_member's_sign": {"agree": 8, "disagree": 1, "too_close_to_tell": 1}, "on_each_pair's_order": {"agree": 42, "disagree": 1, "too_close_to_tell": 2}, "mean_difference": 0.136, "mean_absolute_difference_as_percent_of_the_mean_size": 32.9, "mean_absolute_difference_in_changes_between_members_as_percent_of_their_mean_size": 18.8}}}, {"quantity": "the segregation energy from a deep layer to the lowest site in the second outermost layer of the atoms that it replaces, with any cover left in place, in eV", "methods_and_checks": ["Plane-wave PAW DFT on slabs in the DFT code, with no zero-point terms. The structures were relaxed with r²SCAN+rVV10, and any other method is a single point on those. This sort of step missed our check against measurements. Against 6 measured segregation enthalpies on Si(001) and Ge(001), r²SCAN+rVV10 was off by 0.29 eV on average (53% of their mean size), and too low in 4. On the same structures the error was 0.30 eV (53%) in HSE06-D3(BJ), 0.26 eV (47%) in rev-vdW-DF2, 0.28 eV (51%) in RPBE. Of 9 differences over 0.3 eV between those cases, r²SCAN+rVV10 had the right sign in 8, and was off by 0.39 eV (72%) on average. The references are all one laboratory's, from growth that may not have reached equilibrium, and no compound was checked. RPBE has no dispersion term, so can put a state that dispersion binds, as it does a large adsorbed molecule, far too high. The methods' agreement is therefore also counted without it. "], "members": [{"member": "Al", "r²SCAN+rVV10": -0.03, "HSE06-D3(BJ)": -0.04, "rev-vdW-DF2": -0.01, "RPBE": -0.02, "ωB97M-V": -0.03}, {"member": "B", "r²SCAN+rVV10": -0.09, "HSE06-D3(BJ)": -0.13, "rev-vdW-DF2": -0.07, "RPBE": -0.05, "ωB97M-V": -0.11}, {"member": "Be", "note": "The program warned of one of its states in HSE06-D3(BJ).", "r²SCAN+rVV10": 0.13, "HSE06-D3(BJ)": 0.1, "rev-vdW-DF2": 0.17, "RPBE": 0.18}, {"member": "Cd", "note": "The program warned of one of its states in HSE06-D3(BJ).", "r²SCAN+rVV10": -0.23, "HSE06-D3(BJ)": -0.2, "rev-vdW-DF2": -0.24, "RPBE": -0.28}, {"member": "Ge", "note": "The program warned of one of its states in HSE06-D3(BJ).", "r²SCAN+rVV10": -0.26, "HSE06-D3(BJ)": -0.33, "rev-vdW-DF2": -0.13, "RPBE": -0.11}, {"member": "In", "r²SCAN+rVV10": -0.11, "HSE06-D3(BJ)": -0.09, "rev-vdW-DF2": -0.13, "RPBE": -0.15, "ωB97M-V": -0.1}, {"member": "Mg", "note": "The program warned of one of its states in HSE06-D3(BJ).", "r²SCAN+rVV10": -0.18, "HSE06-D3(BJ)": -0.17, "rev-vdW-DF2": -0.15, "RPBE": -0.18}, {"member": "Si", "note": "Its own record lists a doubt. On a finer k-mesh, r²SCAN+rVV10 gives -0.39 eV. The program warned of one of its states in HSE06-D3(BJ).", "r²SCAN+rVV10": -0.47, "HSE06-D3(BJ)": -0.51, "rev-vdW-DF2": -0.38, "RPBE": -0.39}, {"member": "Sn", "note": "On a finer k-mesh, r²SCAN+rVV10 gives -0.37 eV. The program warned of one of its states in HSE06-D3(BJ).", "r²SCAN+rVV10": -0.45, "HSE06-D3(BJ)": -0.5, "rev-vdW-DF2": -0.36, "RPBE": -0.39}, {"member": "Zn", "note": "The program warned of one of its states in HSE06-D3(BJ).", "r²SCAN+rVV10": 0.01, "HSE06-D3(BJ)": 0.01, "rev-vdW-DF2": 0.03, "RPBE": 0.01}], "agreement": {"margin": 0.03, "all methods but RPBE": {"on_each_member's_sign": {"agree": 8, "disagree": 0, "too_close_to_tell": 2}, "on_each_pair's_order": {"agree": 38, "disagree": 2, "too_close_to_tell": 5}}, "all methods": {"on_each_member's_sign": {"agree": 8, "disagree": 0, "too_close_to_tell": 2}, "on_each_pair's_order": {"agree": 36, "disagree": 4, "too_close_to_tell": 5}}, "HSE06-D3(BJ) against r²SCAN+rVV10": {"on_each_member's_sign": {"agree": 8, "disagree": 0, "too_close_to_tell": 2}, "on_each_pair's_order": {"agree": 41, "disagree": 0, "too_close_to_tell": 4}, "mean_difference": -0.018, "mean_absolute_difference_as_percent_of_the_mean_size": 15.3, "mean_absolute_difference_in_changes_between_members_as_percent_of_their_mean_size": 17.3}, "rev-vdW-DF2 against r²SCAN+rVV10": {"on_each_member's_sign": {"agree": 8, "disagree": 0, "too_close_to_tell": 2}, "on_each_pair's_order": {"agree": 39, "disagree": 0, "too_close_to_tell": 6}, "mean_difference": 0.041, "mean_absolute_difference_as_percent_of_the_mean_size": 24.0, "mean_absolute_difference_in_changes_between_members_as_percent_of_their_mean_size": 24.1}, "ωB97M-V against r²SCAN+rVV10": {"on_each_member's_sign": {"agree": 2, "disagree": 0, "too_close_to_tell": 1}, "on_each_pair's_order": {"agree": 2, "disagree": 0, "too_close_to_tell": 1}, "mean_difference": -0.00333, "mean_absolute_difference_as_percent_of_the_mean_size": 13.0, "mean_absolute_difference_in_changes_between_members_as_percent_of_their_mean_size": 37.5}, "RPBE against r²SCAN+rVV10": {"on_each_member's_sign": {"agree": 8, "disagree": 0, "too_close_to_tell": 2}, "on_each_pair's_order": {"agree": 37, "disagree": 2, "too_close_to_tell": 6}, "mean_difference": 0.03, "mean_absolute_difference_as_percent_of_the_mean_size": 24.5, "mean_absolute_difference_in_changes_between_members_as_percent_of_their_mean_size": 30.4}}}]}